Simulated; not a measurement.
{"formula": "C14H15N3O", "space_group": "P2_1", "property": "band gap under pressure", "method": {"name": "r²SCAN+rVV10, from cells of slightly less and more volume with the shape and atoms relaxed, at 0 K", "program": "dft", "known_error": "In our tests of r²SCAN on nine mostly stiff crystals without moments, the gap's dE/d ln V was on average 1.0 eV from the measured one and its dE/dP 7 meV per GPa, though a soft crystal's error per GPa can be many times that."}, "notes": ["Its molecules, chains or layers are only weakly bound to one another, so the modulus, and any slope per GPa, is rough.", "The remaining notes are on the crystal's structure and ground state.", "In a crystal of molecules, the gap in r²SCAN+rVV10 was typically 35 to 45% narrower than by G₀W₀ in our tests."], "values": {"gap_slope_with_pressure_meV_per_GPa": -145, "gap_slope_with_log_volume_eV": 1.86, "least_direct_gap_slope_with_log_volume_eV": 1.86, "hydrostatic_bulk_modulus_GPa": 12.8}, "structure": {"cell": {"a": 4.554, "b": 23.707, "c": 5.616, "beta": 106.26}, "sites": [["C", "2a", -0.0057, 0, 0.4592], ["C", "2a", 0.1432, 0.2615, 0.6421], ["C", "2a", 0.1654, 0.9346, 0.8122], ["C", "2a", 0.1956, 0.2338, 0.8686], ["C", "2a", 0.2333, 0.5472, 0.5711], ["C", "2a", 0.2382, 0.582, 0.3721], ["C", "2a", 0.309, 0.3097, 0.6221], ["C", "2a", 0.2945, 0.8831, 0.2025], ["C", "2a", 0.3258, 0.128, 0.3616], ["C", "2a", 0.4523, 0.5563, 0.7965], ["C", "2a", 0.4144, 0.2548, 0.0742], ["C", "2a", 0.4209, 0.8032, 0.9458], ["C", "2a", 0.4627, 0.6232, 0.4063], ["C", "2a", 0.4708, 0.8309, 0.1717], ["H", "2a", 0.0272, 0.7455, 0.5197], ["H", "2a", 0.0209, 0.4814, 0.7224], ["H", "2a", 0.0675, 0.5775, 0.1936], ["H", "2a", 0.0685, 0.1959, 0.8842], ["H", "2a", 0.1518, 0.4029, 0.0291], ["H", "2a", 0.17, 0.8746, 0.3391], ["H", "2a", 0.2272, 0.0158, 0.5353], ["H", "2a", 0.1426, 0.159, 0.3304], ["H", "2a", 0.2761, 0.4563, 0.3457], ["H", "2a", 0.2693, 0.3309, 0.4443], ["H", "2a", 0.2512, 0.8195, 0.7847], ["H", "2a", 0.4539, 0.5299, 0.9555], ["H", "2a", 0.4775, 0.6507, 0.256], ["H", "2a", 0.4582, 0.9168, 0.279], ["H", "2a", 0.456, 0.2339, 0.252], ["O", "2a", 0.4416, 0.9405, 0.8255], ["N", "2a", 0.0626, 0.4581, 0.3697], ["N", "2a", 0.0741, 0.9029, -0.02], ["N", "2a", 0.3302, 0.0958, 0.1681]], "relaxed_in": "r²SCAN+rVV10", "starting_structure": "a measured one from the Crystallography Open Database"}, "ground_state": {"method": "r²SCAN+rVV10", "program": "dft", "energy_above_hull_meV_per_atom": 157, "band_gap_eV": 3.49, "magnetic_order": "none"}, "notes_on_the_results": {"notes": ["With 2% less and more volume (steps of 0.02 in ln V), and the shape and atoms relaxed, the pressure changes by +0.28 and −0.23 GPa, which is a bulk modulus of 12.8 GPa. Each 1% of volume changes a by 0.15%, b by 0.44% and c by 0.46%, and the angles too.", "The r²SCAN+rVV10 gap changes by −37 meV when squeezed and by +37 meV when stretched, so dE/d ln V is 1.86 eV and dE/dP is −145.0 meV per GPa.", "The gap stays direct, so the least direct gap has nearly the same slope."]}, "run_times": {"this_property": ["r²SCAN+rVV10 relaxation in a fixed cell, 9 runs (66 atoms, 60 k-points): from 56 s (1 step) to 5.7 min (11 steps) on 16 vCPUs (Intel Xeon), summing to 24 min.", "r²SCAN+rVV10 single point with band energies, 3 runs (66 atoms, 20 k-points): from 27 s (bands at 40 k-points) to 45 s (bands at 43 k-points) on 16 vCPUs (Intel Xeon), summing to 1.8 min.", "Together these used 6.9 vCPU-hours."]}}